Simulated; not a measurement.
{"material": "amorphous La₀.₇Be₀.₃O₁.₃₅ on SiGe", "family": "amorphous insulators on silicon, germanium and other cubic channels", "design": {"channel": "SiGe", "host": "La", "guest": "Be", "share": 0.3, "nitrogen": 0}, "what": "one periodic stack of amorphous La₀.₇Be₀.₃O₁.₃₅ and SiGe(001), with two interfaces", "formula": "Be15La34Ge44O82Si44", "method": "A stack is periodic, with two abrupt interfaces on SiGe(001), and has no native oxide, interlayer, hydrogen or fixed charge. The insulator has just enough extra anions to take the electrons of the faces' cut bonds. The channel is an unstrained, ordered cell of eight atoms, and not a random alloy. The insulator was melted and quenched between the faces by the learned potential PET-MAD, with every mass set to 25 u, under restraints that keep the channel whole, its back bonds free of anions, the anions apart and the film unpolarised. Then r²SCAN relaxed it for up to about eight steps at one k-point, with the channel's inner planes held, and lined up the two sides by the potentials at their atoms. The insulator's edges are medians over 6 cells of the glass alone, which PET-MAD quenched and r²SCAN relaxed. They are from PBE0 with 1/ε∞ of exact exchange, in one snapshot of PET-MAD's zero-point and 300 K vibrations. The channel's edges are HSE06's at r²SCAN's lattice, with the valence edge raised as spin–orbit coupling raises r²SCAN's. The code is our DFT code, but for the channel's lattice and spin–orbit shift and the glass's ε∞, which are VASP's.", "check_against_measurements": {"summary": "This method failed its check, against internal photoemission from one group on 12 channels and photoemission from seven groups on silicon. Between channels, a change in the insulator's conduction edge over the channel's valence edge was 0.68 eV off (root mean square), where 0.5 was allowed and predicting no change gives 0.70. A change of insulator was 0.69 eV off for electrons, against 0.64, and 0.87 for holes, against 0.92. Without silica, both were about twice as far off as predicting no change. Against internal photoemission, the conduction edges of insulators other than silica lay 0.5 eV too low on silicon, on average, and 0.5 eV too high on germanium. Barriers for holes were 0.7 eV too high on average, and Al₂O₃'s and HfO₂'s on silicon 0.9 to 2.3 eV too high. Nine of the alloy channels weren't compared, SiGe among them. The channel's gap, which the barrier for electrons subtracts, is unchecked, as are the density, the permittivity and the bonds.", "properties": {}}, "caveats": ["The potential feels no long-range field, and it sets where the ions near the interface end up, and so the interface's dipole. Melting eight pairs again in r²SCAN moved their mean barriers by up to 0.7 eV, and the standard errors leave that out.", "A stack has a gap if r²SCAN gives it over 0.3 eV at its one k-point. The others are averaged in, and the mean is unsound if they are the majority.", "By our own rule, a cell is partly crystallised if its cations' strongest Bragg peak is over half a perfect crystal's. Glassy ones have 0.15 to 0.4 of it, and some lie between.", "The hybrid's gaps of these glasses can miss those of real films by about 2 eV either way. Silica's is 9.9 eV against a measured 8.9 (Afanas'ev and Stesmans, 2000)."], "this_stack": {"electron_barrier_ev": 2.191, "hole_barrier_ev": 2.603, "r2scan_gap_at_one_k_point_ev": 1.133}, "mean_of_all_stacks": {"electron_barrier_ev": 2.443, "hole_barrier_ev": 2.351, "percent_with_a_gap": 100.0}, "partly_crystallised": false, "strongest_bragg_peak_of_the_cations": 0.22, "mean_atom_of_the_channel_faces": {"bonds_to_insulator_anions": 2.062, "bonds_to_insulator_cations": 0.0, "bonds_along_the_face": 0.0, "share_with_under_four_bonds": 0.0}, "largest_force_left_ev_angstrom": 0.152, "quench_ps": 14.4, "structure_from_learned_potential": {"lattice_angstrom": [[11.106, 0.0, 0.0], [0.0, 11.106, 0.0], [0.0, 0.0, 31.157]], "sites_fractional": [["Si", 0.0368, 0.0237, 0.4413], ["Ge", 0.2329, 0.246, 0.442], ["Si", 0.9773, 0.4781, 0.4488], ["Ge", 0.2813, 0.7652, 0.4433], ["Si", 0.4844, 0.9862, 0.4518], ["Ge", 0.7841, 0.2543, 0.444], ["Si", 0.5278, 0.5082, 0.4432], ["Ge", 0.7345, 0.7332, 0.4424], ["Si", 0.1138, 0.3815, 0.4004], ["Ge", 0.3862, 0.1266, 0.4037], ["Si", 0.1321, 0.8753, 0.4007], ["Ge", 0.3878, 0.6181, 0.3997], ["Si", 0.633, 0.3677, 0.4015], ["Ge", 0.8944, 0.1226, 0.3975], ["Si", 0.6196, 0.8826, 0.4032], ["Ge", 0.8841, 0.6209, 0.4016], ["Si", 0.0065, 0.2539, 0.3541], ["Ge", 0.2536, 0.0046, 0.3569], ["Si", 0.0058, 0.7508, 0.3577], ["Ge", 0.2465, 0.5022, 0.3571], ["Si", 0.5058, 0.25, 0.3574], ["Ge", 0.7486, 0.0019, 0.3578], ["Si", 0.5062, 0.753, 0.3566], ["Ge", 0.7497, 0.501, 0.3566], ["Si", 0.1223, 0.125, 0.3119], ["Ge", 0.3778, 0.375, 0.3119], ["Si", 0.1223, 0.625, 0.3119], ["Ge", 0.3778, 0.875, 0.3119], ["Si", 0.6223, 0.125, 0.3119], ["Ge", 0.8778, 0.375, 0.3119], ["Si", 0.6223, 0.625, 0.3119], ["Ge", 0.8778, 0.875, 0.3119], ["Si", 0.0027, 0.0, 0.2673], ["Ge", 0.2472, 0.25, 0.2673], ["Si", 0.0027, 0.5, 0.2673], ["Ge", 0.2472, 0.75, 0.2673], ["Si", 0.5027, 0.0, 0.2673], ["Ge", 0.7472, 0.25, 0.2673], ["Si", 0.5027, 0.5, 0.2673], ["Ge", 0.7472, 0.75, 0.2673], ["Si", 0.1223, 0.375, 0.2228], ["Ge", 0.3778, 0.125, 0.2228], ["Si", 0.1223, 0.875, 0.2228], ["Ge", 0.3778, 0.625, 0.2228], ["Si", 0.6223, 0.375, 0.2228], ["Ge", 0.8778, 0.125, 0.2228], ["Si", 0.6223, 0.875, 0.2228], ["Ge", 0.8778, 0.625, 0.2228], ["Si", 0.0027, 0.25, 0.1782], ["Ge", 0.2472, 0.0, 0.1782], ["Si", 0.0027, 0.75, 0.1782], ["Ge", 0.2472, 0.5, 0.1782], ["Si", 0.5027, 0.25, 0.1782], ["Ge", 0.7472, 0.0, 0.1782], ["Si", 0.5027, 0.75, 0.1782], ["Ge", 0.7472, 0.5, 0.1782], ["Si", 0.1223, 0.125, 0.1337], ["Ge", 0.3778, 0.375, 0.1337], ["Si", 0.1223, 0.625, 0.1337], ["Ge", 0.3778, 0.875, 0.1337], ["Si", 0.6223, 0.125, 0.1337], ["Ge", 0.8778, 0.375, 0.1337], ["Si", 0.6223, 0.625, 0.1337], ["Ge", 0.8778, 0.875, 0.1337], ["Si", 0.0139, 0.9931, 0.088], ["Ge", 0.2496, 0.2513, 0.086], ["Si", 0.9988, 0.5087, 0.087], ["Ge", 0.2411, 0.7549, 0.09], ["Si", 0.4989, 0.0061, 0.0921], ["Ge", 0.7574, 0.2411, 0.0884], ["Si", 0.5074, 0.4948, 0.0888], ["Ge", 0.7557, 0.7423, 0.0871], ["Si", 0.1234, 0.3891, 0.0439], ["Ge", 0.3905, 0.1259, 0.0418], ["Si", 0.1136, 0.8595, 0.0397], ["Ge", 0.3828, 0.6333, 0.0509], ["Si", 0.629, 0.3645, 0.0447], ["Ge", 0.9003, 0.1214, 0.0426], ["Si", 0.6216, 0.8796, 0.053], ["Ge", 0.8933, 0.6359, 0.0325], ["Si", 0.9999, 0.2755, 0.9984], ["Ge", 0.2753, 0.9722, 0.0029], ["Si", 0.0207, 0.7115, 0.9664], ["Ge", 0.2483, 0.531, 0.0024], ["Si", 0.5489, 0.2168, 0.9979], ["Ge", 0.7484, 0.9923, 0.008], ["Si", 0.4915, 0.7728, 0.0096], ["Ge", 0.7653, 0.4671, 0.9964], ["O", 0.4819, 0.4591, 0.489], ["O", 0.1692, 0.7829, 0.6419], ["O", 0.7104, 0.5699, 0.5718], ["O", 0.8192, 0.8502, 0.8855], ["Be", 0.5583, 0.4465, 0.8022], ["O", 0.8752, 0.3801, 0.463], ["O", 0.0431, 0.958, 0.8438], ["O", 0.8944, 0.0572, 0.9187], ["O", 0.7444, 0.8572, 0.6855], ["O", 0.0483, 0.2999, 0.7869], ["O", 0.4292, 0.2546, 0.8664], ["La", 0.4915, 0.9538, 0.6055], ["La", 0.7219, 0.6906, 0.929], ["O", 0.3514, 0.7572, 0.7736], ["La", 0.914, 0.0324, 0.713], ["O", 0.5826, 0.2261, 0.6536], ["Be", 0.8657, 0.8453, 0.6562], ["La", 0.5676, 0.2679, 0.5219], ["O", 0.3557, 0.0006, 0.6981], ["Be", 0.2785, 0.0767, 0.6605], ["O", 0.7633, 0.7628, 0.4972], ["La", 0.3615, 0.7171, 0.9157], ["O", 0.8877, 0.9279, 0.7787], ["O", 0.3434, 0.2322, 0.7895], ["Be", 0.9515, 0.3172, 0.7531], ["O", 0.661, 0.1215, 0.8725], ["O", 0.4835, 0.561, 0.8037], ["O", 0.8127, 0.2058, 0.6421], ["O", 0.6906, 0.0832, 0.5906], ["O", 0.8934, 0.4528, 0.6042], ["O", 0.1697, 0.2746, 0.8609], ["O", 0.29, 0.08, 0.8607], ["O", 0.1363, 0.12, 0.4602], ["O", 0.9274, 0.257, 0.8614], ["O", 0.7088, 0.4667, 0.9413], ["O", 0.5214, 0.9709, 0.7937], ["O", 0.6153, 0.744, 0.7499], ["La", 0.4536, 0.0698, 0.9075], ["La", 0.1868, 0.1959, 0.7334], ["La", 0.4923, 0.4314, 0.8991], ["O", 0.2949, 0.0261, 0.6112], ["La", 0.4291, 0.3382, 0.6313], ["O", 0.6538, 0.1139, 0.9825], ["O", 0.7788, 0.8887, 0.9662], ["Be", 0.8761, 0.9165, 0.9301], ["O", 0.5519, 0.6975, 0.9713], ["O", 0.0116, 0.8422, 0.9416], ["O", 0.8755, 0.3461, 0.9825], ["O", 0.0338, 0.5409, 0.4906], ["La", 0.1376, 0.4438, 0.9086], ["La", 0.8357, 0.7284, 0.7477], ["O", 0.2625, 0.3024, 0.494], ["O", 0.2855, 0.2225, 0.6666], ["O", 0.159, 0.6504, 0.9691], ["O", 0.0786, 0.7734, 0.7863], ["La", 0.238, 0.5909, 0.8092], ["La", 0.8374, 0.0231, 0.8426], ["La", 0.1962, 0.8487, 0.7141], ["Be", 0.389, 0.3454, 0.7647], ["Be", 0.7983, 0.0781, 0.6229], ["Be", 0.3026, 0.22, 0.8435], ["La", 0.679, 0.6736, 0.6452], ["O", 0.3925, 0.8607, 0.9844], ["O", 0.2195, 0.7516, 0.8627], ["O", 0.0823, 0.1633, 0.5808], ["Be", 0.2759, 0.8147, 0.5314], ["O", 0.6335, 0.8317, 0.5699], ["O", 0.5168, 0.2623, 0.95], ["O", 0.2507, 0.6215, 0.6998], ["O", 0.9693, 0.9644, 0.4819], ["Be", 0.6814, 0.2215, 0.6154], ["O", 0.4891, 0.794, 0.656], ["O", 0.5299, 0.3656, 0.7609], ["O", 0.0532, 0.5316, 0.8473], ["O", 0.6391, 0.3922, 0.8375], ["O", 0.5296, 0.0455, 0.4959], ["Be", 0.76, 0.4432, 0.5879], ["La", 0.3303, 0.6651, 0.6246], ["La", 0.5685, 0.7554, 0.8232], ["O", 0.1765, 0.9138, 0.5305], ["O", 0.7438, 0.1778, 0.4913], ["La", 0.0154, 0.2901, 0.6342], ["O", 0.975, 0.8209, 0.6941], ["La", 0.2815, 0.9131, 0.8189], ["O", 0.8744, 0.736, 0.6215], ["O", 0.3796, 0.8001, 0.5637], ["O", 0.8371, 0.3917, 0.7612], ["O", 0.2654, 0.0317, 0.9499], ["La", 0.8476, 0.4543, 0.8286], ["O", 0.9613, 0.2407, 0.7118], ["O", 0.2983, 0.4283, 0.7426], ["O", 0.1206, 0.5859, 0.5819], ["O", 0.4409, 0.8724, 0.8759], ["O", 0.3181, 0.4759, 0.9555], ["O", 0.0708, 0.2534, 0.9537], ["La", 0.7673, 0.959, 0.531], ["La", 0.9975, 0.742, 0.8602], ["La", 0.7163, 0.3042, 0.7061], ["O", 0.6721, 0.3346, 0.5836], ["La", 0.2343, 0.5063, 0.5262], ["O", 0.8844, 0.9798, 0.6355], ["Be", 0.2193, 0.4865, 0.7065], ["O", 0.3872, 0.8792, 0.4624], ["O", 0.9542, 0.8556, 0.5511], ["La", 0.0852, 0.9452, 0.61], ["La", 0.557, 0.9401, 0.7209], ["O", 0.2612, 0.7077, 0.4967], ["O", 0.5552, 0.6432, 0.8876], ["La", 0.9168, 0.6426, 0.5535], ["O", 0.3075, 0.5219, 0.8737], ["Be", 0.0503, 0.2756, 0.8346], ["La", 0.1075, 0.0869, 0.9049], ["La", 0.018, 0.6155, 0.6575], ["La", 0.4581, 0.6054, 0.729], ["O", 0.118, 0.0022, 0.7627], ["Be", 0.0334, 0.9152, 0.7909], ["O", 0.3962, 0.5296, 0.5722], ["O", 0.1199, 0.4314, 0.6791], ["La", 0.5534, 0.6663, 0.5354], ["O", 0.4238, 0.2208, 0.5676], ["O", 0.6971, 0.1277, 0.7423], ["O", 0.8199, 0.5906, 0.6924], ["O", 0.6157, 0.6225, 0.4568], ["O", 0.9517, 0.6217, 0.9318], ["O", 0.8063, 0.657, 0.8217], ["Be", 0.0418, 0.9028, 0.5182], ["O", 0.5085, 0.5255, 0.6625], ["La", 0.2467, 0.127, 0.5433], ["La", 0.7761, 0.2312, 0.9206], ["La", 0.5589, 0.1782, 0.8062], ["O", 0.123, 0.0481, 0.6757]]}, "structure_after_r2scan": {"lattice_angstrom": [[11.106, 0.0, 0.0], [0.0, 11.106, 0.0], [0.0, 0.0, 31.157]], "sites_fractional": [["Si", 0.026, 0.0201, 0.4417], ["Ge", 0.2225, 0.2423, 0.4421], ["Si", 0.9692, 0.4796, 0.4476], ["Ge", 0.2765, 0.7647, 0.443], ["Si", 0.4813, 0.9808, 0.4501], ["Ge", 0.7766, 0.2564, 0.4449], ["Si", 0.5186, 0.5046, 0.4426], ["Ge", 0.7239, 0.7277, 0.4431], ["Si", 0.1087, 0.3796, 0.4005], ["Ge", 0.3801, 0.1264, 0.4045], ["Si", 0.1263, 0.873, 0.4014], ["Ge", 0.3812, 0.617, 0.3994], ["Si", 0.6276, 0.366, 0.4014], ["Ge", 0.8863, 0.1235, 0.3982], ["Si", 0.616, 0.8777, 0.4025], ["Ge", 0.8765, 0.6226, 0.4015], ["Si", 0.0022, 0.2511, 0.3541], ["Ge", 0.2501, 0.0017, 0.3572], ["Si", 0.0026, 0.7491, 0.3573], ["Ge", 0.2429, 0.4987, 0.3565], ["Si", 0.502, 0.2477, 0.3572], ["Ge", 0.7459, 0.999, 0.3573], ["Si", 0.5024, 0.7496, 0.356], ["Ge", 0.7464, 0.4982, 0.3563], ["Si", 0.1223, 0.125, 0.3119], ["Ge", 0.3778, 0.375, 0.3119], ["Si", 0.1223, 0.625, 0.3119], ["Ge", 0.3778, 0.875, 0.3119], ["Si", 0.6223, 0.125, 0.3119], ["Ge", 0.8778, 0.375, 0.3119], ["Si", 0.6223, 0.625, 0.3119], ["Ge", 0.8778, 0.875, 0.3119], ["Si", 0.0027, 0.0, 0.2673], ["Ge", 0.2472, 0.25, 0.2673], ["Si", 0.0027, 0.5, 0.2673], ["Ge", 0.2472, 0.75, 0.2673], ["Si", 0.5027, 0.0, 0.2673], ["Ge", 0.7472, 0.25, 0.2673], ["Si", 0.5027, 0.5, 0.2673], ["Ge", 0.7472, 0.75, 0.2673], ["Si", 0.1223, 0.375, 0.2228], ["Ge", 0.3778, 0.125, 0.2228], ["Si", 0.1223, 0.875, 0.2228], ["Ge", 0.3778, 0.625, 0.2228], ["Si", 0.6223, 0.375, 0.2228], ["Ge", 0.8778, 0.125, 0.2228], ["Si", 0.6223, 0.875, 0.2228], ["Ge", 0.8778, 0.625, 0.2228], ["Si", 0.0027, 0.25, 0.1782], ["Ge", 0.2472, 0.0, 0.1782], ["Si", 0.0027, 0.75, 0.1782], ["Ge", 0.2472, 0.5, 0.1782], ["Si", 0.5027, 0.25, 0.1782], ["Ge", 0.7472, 0.0, 0.1782], ["Si", 0.5027, 0.75, 0.1782], ["Ge", 0.7472, 0.5, 0.1782], ["Si", 0.1223, 0.125, 0.1337], ["Ge", 0.3778, 0.375, 0.1337], ["Si", 0.1223, 0.625, 0.1337], ["Ge", 0.3778, 0.875, 0.1337], ["Si", 0.6223, 0.125, 0.1337], ["Ge", 0.8778, 0.375, 0.1337], ["Si", 0.6223, 0.625, 0.1337], ["Ge", 0.8778, 0.875, 0.1337], ["Si", 0.0108, 0.9942, 0.0886], ["Ge", 0.2476, 0.2524, 0.0868], ["Si", 0.9955, 0.5098, 0.0873], ["Ge", 0.2395, 0.7553, 0.0908], ["Si", 0.4956, 0.0077, 0.0926], ["Ge", 0.7547, 0.2421, 0.0885], ["Si", 0.5037, 0.4956, 0.0892], ["Ge", 0.7533, 0.7437, 0.0877], ["Si", 0.1165, 0.3855, 0.0449], ["Ge", 0.3806, 0.1231, 0.0421], ["Si", 0.106, 0.8564, 0.0412], ["Ge", 0.3752, 0.6292, 0.0507], ["Si", 0.6212, 0.3619, 0.0453], ["Ge", 0.8922, 0.118, 0.0426], ["Si", 0.6133, 0.876, 0.0543], ["Ge", 0.8838, 0.6346, 0.0326], ["Si", 0.99, 0.2733, 0.9996], ["Ge", 0.2632, 0.9683, 0.0048], ["Si", 0.0041, 0.7059, 0.9676], ["Ge", 0.2361, 0.5284, 0.003], ["Si", 0.5377, 0.2145, 0.9996], ["Ge", 0.7372, 0.9894, 0.0093], ["Si", 0.4811, 0.7717, 0.0105], ["Ge", 0.7565, 0.4638, 0.9977], ["O", 0.4697, 0.453, 0.4877], ["O", 0.1379, 0.7765, 0.6408], ["O", 0.6825, 0.5631, 0.5719], ["O", 0.7988, 0.8458, 0.8875], ["Be", 0.5296, 0.4396, 0.8033], ["O", 0.8681, 0.3823, 0.4628], ["O", 0.0164, 0.9541, 0.8444], ["O", 0.8726, 0.0534, 0.9207], ["O", 0.7175, 0.8549, 0.6847], ["O", 0.0048, 0.297, 0.789], ["O", 0.4006, 0.2495, 0.8676], ["La", 0.466, 0.9471, 0.6096], ["La", 0.7051, 0.6834, 0.9283], ["O", 0.3146, 0.748, 0.7698], ["La", 0.8617, 0.0325, 0.7102], ["O", 0.5467, 0.1931, 0.6505], ["Be", 0.8405, 0.8383, 0.6552], ["La", 0.5515, 0.263, 0.522], ["O", 0.3409, 0.974, 0.6907], ["Be", 0.2563, 0.0673, 0.6611], ["O", 0.7496, 0.7553, 0.498], ["La", 0.3419, 0.7137, 0.916], ["O", 0.8638, 0.9386, 0.778], ["O", 0.311, 0.2205, 0.7911], ["Be", 0.9118, 0.3033, 0.7532], ["O", 0.6369, 0.1189, 0.8734], ["O", 0.4575, 0.5568, 0.8035], ["O", 0.7792, 0.1921, 0.6447], ["O", 0.6686, 0.0797, 0.5874], ["O", 0.8593, 0.4489, 0.6082], ["O", 0.1414, 0.2659, 0.8612], ["O", 0.2671, 0.0723, 0.8634], ["O", 0.1269, 0.1154, 0.4603], ["O", 0.9, 0.2634, 0.8656], ["O", 0.6977, 0.4634, 0.9432], ["O", 0.4868, 0.9624, 0.7946], ["O", 0.5913, 0.7324, 0.7503], ["La", 0.433, 0.0651, 0.9089], ["La", 0.1512, 0.1917, 0.7338], ["La", 0.4674, 0.4241, 0.8997], ["O", 0.2717, 0.0256, 0.6101], ["La", 0.4052, 0.322, 0.6309], ["O", 0.6426, 0.1121, 0.9852], ["O", 0.7622, 0.8834, 0.9682], ["Be", 0.8565, 0.9123, 0.9314], ["O", 0.5415, 0.6983, 0.972], ["O", 0.9927, 0.8376, 0.9435], ["O", 0.8684, 0.3464, 0.9834], ["O", 0.0211, 0.5443, 0.49], ["La", 0.1134, 0.4395, 0.9087], ["La", 0.8177, 0.7316, 0.7493], ["O", 0.2453, 0.3008, 0.4943], ["O", 0.2732, 0.2106, 0.672], ["O", 0.1436, 0.6459, 0.9711], ["O", 0.0345, 0.7667, 0.786], ["La", 0.2129, 0.5841, 0.8093], ["La", 0.8116, 0.0175, 0.8448], ["La", 0.1665, 0.8434, 0.7139], ["Be", 0.3543, 0.3349, 0.7669], ["Be", 0.7721, 0.0705, 0.6204], ["Be", 0.2746, 0.2113, 0.8446], ["La", 0.6607, 0.6544, 0.648], ["O", 0.3801, 0.8584, 0.9863], ["O", 0.2005, 0.7482, 0.862], ["O", 0.0598, 0.1666, 0.582], ["Be", 0.2576, 0.8139, 0.5307], ["O", 0.6073, 0.8315, 0.5686], ["O", 0.5058, 0.2584, 0.9514], ["O", 0.2302, 0.6026, 0.695], ["O", 0.9532, 0.9628, 0.4815], ["Be", 0.6508, 0.2072, 0.6151], ["O", 0.469, 0.7562, 0.6562], ["O", 0.4948, 0.3564, 0.7637], ["O", 0.027, 0.5264, 0.8473], ["O", 0.6126, 0.3887, 0.8385], ["O", 0.5367, 0.0352, 0.4936], ["Be", 0.7293, 0.4372, 0.5892], ["La", 0.2969, 0.6615, 0.6223], ["La", 0.5538, 0.741, 0.8242], ["O", 0.1565, 0.9101, 0.5294], ["O", 0.7351, 0.1866, 0.493], ["La", 0.9777, 0.2855, 0.6346], ["O", 0.947, 0.8211, 0.6934], ["La", 0.2689, 0.9113, 0.8182], ["O", 0.8492, 0.7268, 0.6216], ["O", 0.3554, 0.7993, 0.5651], ["O", 0.792, 0.3701, 0.7601], ["O", 0.2455, 0.0245, 0.9518], ["La", 0.82, 0.4476, 0.8258], ["O", 0.936, 0.2267, 0.7131], ["O", 0.2641, 0.4222, 0.7463], ["O", 0.0994, 0.5721, 0.5815], ["O", 0.4269, 0.8681, 0.8788], ["O", 0.3025, 0.4734, 0.9559], ["O", 0.0613, 0.2481, 0.9554], ["La", 0.7418, 0.9547, 0.5298], ["La", 0.9776, 0.7378, 0.8607], ["La", 0.6627, 0.3074, 0.7044], ["O", 0.6432, 0.3273, 0.5867], ["La", 0.2161, 0.5024, 0.5251], ["O", 0.858, 0.9719, 0.6325], ["Be", 0.1917, 0.473, 0.7069], ["O", 0.3818, 0.8776, 0.463], ["O", 0.9361, 0.8459, 0.5502], ["La", 0.0616, 0.9424, 0.6095], ["La", 0.5286, 0.9291, 0.722], ["O", 0.2537, 0.7058, 0.4961], ["O", 0.5327, 0.6339, 0.8893], ["La", 0.8916, 0.6386, 0.553], ["O", 0.2828, 0.5152, 0.8741], ["Be", 0.0197, 0.2738, 0.8366], ["La", 0.0862, 0.0789, 0.9065], ["La", 0.9931, 0.6067, 0.6581], ["La", 0.4347, 0.594, 0.7279], ["O", 0.1114, 0.9927, 0.7662], ["Be", 0.0098, 0.9159, 0.7918], ["O", 0.3765, 0.5247, 0.5731], ["O", 0.0887, 0.4161, 0.6816], ["La", 0.5291, 0.6658, 0.5357], ["O", 0.4025, 0.2112, 0.5655], ["O", 0.6533, 0.1169, 0.7413], ["O", 0.8097, 0.5884, 0.6968], ["O", 0.6056, 0.618, 0.4571], ["O", 0.9393, 0.6151, 0.9323], ["O", 0.773, 0.6549, 0.8241], ["Be", 0.0222, 0.8957, 0.5173], ["O", 0.5316, 0.4711, 0.6737], ["La", 0.2219, 0.1243, 0.5427], ["La", 0.7543, 0.2315, 0.9218], ["La", 0.5315, 0.1704, 0.8062], ["O", 0.1074, 0.0403, 0.6763]]}, "definitions": "The barrier for holes is the channel's valence edge less the insulator's, and that for electrons is the insulator's conduction edge less the channel's. By our own rule, the glass's valence edge passes over one filled level for every 20 anions, which in oxides usually puts it 0.2 to 0.7 eV under the highest, and with nitrogen can put it further. Its conduction edge passes over up to as many empty levels that are spread over fewer than ten atoms.", "run_times": ["r²SCAN and HSE06 on the channel's crystal in our DFT code (8 atoms): 40 s on 16 vCPUs (AMD EPYC).", "melt, quench and vibrations of the glass with PET-MAD, 6 runs (101 atoms): 2,463 to 2,629 s each on 4 vCPUs (AMD EPYC).", "r²SCAN relaxation of the glass in our DFT code, 6 runs (101 atoms): 337 to 591 s each on 16 vCPUs (AMD EPYC, Intel Xeon).", "levels of the glass in our DFT code, once with HSE06 and twice with dielectric-dependent PBE0, 6 runs (101 atoms): 236 to 787 s each on 16 vCPUs (AMD EPYC, Intel Xeon).", "melt and quench of the insulator on the channel with PET-MAD, 10 runs (219 atoms): 1,237 to 3,216 s each on 16 vCPUs (AMD EPYC).", "r²SCAN relaxation of the stack in our DFT code, 10 runs (219 atoms): 175 to 739 s each on 16 vCPUs (AMD EPYC, Intel Xeon)."]}